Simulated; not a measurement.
{"material": "amorphous SiO₂/largely crystalline HfO₂ with an oxide layer of Bi, at 10.9×10¹⁴ cations/cm²", "family": "thinner and thicker dipole layers between amorphous silica and largely crystalline hafnia", "design": {"dopant": "Bi", "codopant": null, "share": 50, "cations": 12}, "added_cations_1e14_per_cm2": {"Bi": 10.88}, "method": "Learned potentials made this structure. NEP89 quenched the two films, and PET-MAD relaxed them, and then, with every mass set to 25 u, melted the middle of the stack at 5000 K, held it at 3200 K for 4.5 ps, cooled it to 1400 K in 9 ps and then to 100 K, and relaxed it. r²SCAN at 500 eV (PAW, Γ point, dipole correction) then relaxed it for up to 12 steps, towards 0.12 eV/Å. Atoms tagged 0 stayed where the potentials put them, and those tagged 2 moved as one body. The undoped stacks' and crystalline oxides' values were calculated beforehand in the DFT code, with the same PAW files. A threshold shift is the vacuum step of a blank, which is the same stack with a layer of HfO₂, less this stack's. The blank's layer has as many cations as this one. What HSE06 adds to the blank is taken from a blank with eight. No cell was tested for whether bonds still join the silica to the hafnia.", "check_against_measurements": "At this dose the method failed its check. With La, Al and Y, mean shifts from the blank were 0.37 V off, where predicting no shift gives 0.29, though the three came out in the measured order. From the stack with no layer, which wasn't the check's zero, they were 0.20 V off. The measured values were interpolated or scaled from other doses, and the other elements and quantities are unchecked at this one. No measured shift was compared for Bi.", "limits": "There is no silicon channel, gate metal or fixed charge, and the layer was put at the interface by hand. The potentials have no explicit long-range electrostatics. PET-MAD's energies favour large dipoles more than r²SCAN's do, so it probably exaggerates differences between layers. The slab's free faces can set its gap. The melt's height is fixed by an assumed volume for each oxide, which the added thickness mostly repeats.", "note": "This is one small glass. Its step scatters from glass to glass by 0.6 to 1.2 V, depending on the layer, so only the mean of many is a prediction. A state's shares are as the DFT code divides it among the atoms, and another division would give other shares.", "zero_of_the_shifts": "The blank only adds HfO₂ to HfO₂, which should shift nothing, yet its vacuum step lies 0.41 ± 0.05 V from that of the stack with no layer, for an unknown cause. So the zero of these shifts is unsure by about that much, and those from the blank were mostly more negative than the measured ones.", "threshold_shift_of_all_cells_V": {"mean": -0.987, "standard_error": 0.062, "cells": 127, "mean_from_the_stack_with_no_layer": -0.577}, "r2SCAN": {"vacuum_step_hafnia_less_silica_eV": -0.873, "slab_gap_eV": 3.233, "highest_filled_state_shares": {"Si": 0.0, "O": 0.81, "Hf": 0.04, "Bi": 0.15}, "lowest_empty_state_shares": {"Si": 0.01, "O": 0.44, "Hf": 0.02, "Bi": 0.53}, "threshold_shift_V": -0.79, "largest_force_left_eV_per_angstrom": 0.079, "dopants": {"Bi": {"effective_coordination_number": 3.96, "oxygen_bond_angstrom": 2.209, "share_of_its_oxygens_on_Si": 0.26, "share_of_its_oxygens_on_Hf": 0.55}}, "Si_O_Si_bridges": 44, "oxygens_on_one_Si": 8, "O_O_bonds": 0}, "structure_from_the_learned_potentials": {"cell_angstrom": [10.5, 10.5, 31.0], "elements": "Si O O Si O O O O O O O O O O Si O O O O Si O Si O Si O O O Si O O Si O Si Si O O O O O Si O O Si Si Si Si Si O O O O O O Si Si O O O Si Si Si Si O O O O O O Si Si O O O O O Hf O O Hf Hf O O O Hf Hf O Hf O Hf O O Hf O O O O O O O O O O Hf Hf O Hf O Hf Hf Hf O O Hf O O O O O O O O Hf O O O O O O Hf O O Hf O Hf Hf O Hf O Hf Hf Hf O O O O O O O Bi O Bi Bi Bi Bi Bi O O O O O O Bi O O O Bi O O O Bi Bi Bi O Bi", "tags": "011000001100101101111111010100100110011011101011111001101100001100000110122221121212221222111222221221211121111121112211121121211222111122212122111111111111111111111111111111", "positions_angstrom": [[5.218, 5.362, 7.889], [0.812, 6.5, 11.759], [8.021, 3.703, 9.245], [4.324, 3.213, 6.0], [1.137, 1.319, 5.816], [6.629, 0.207, 6.019], [0.399, 10.289, 7.97], [4.559, 6.758, 7.33], [1.646, 5.353, 9.296], [1.695, 0.941, 11.888], [2.836, 3.386, 5.358], [2.194, 7.564, 6.546], [0.876, 8.004, 9.683], [7.838, 1.337, 8.136], [1.49, 3.688, 9.125], [9.637, 5.884, 9.899], [4.456, 1.588, 6.129], [9.1, 9.267, 9.687], [6.671, 6.918, 11.247], [9.482, 3.676, 13.332], [5.318, 5.45, 9.48], [4.425, 9.813, 9.294], [3.715, 0.307, 10.34], [6.661, 3.115, 12.022], [0.028, 6.51, 5.398], [9.896, 9.633, 12.245], [10.154, 7.907, 7.551], [0.694, 6.439, 10.146], [5.563, 3.87, 5.124], [4.366, 4.037, 7.423], [1.726, 2.598, 11.996], [4.326, 9.26, 6.178], [7.028, 4.199, 5.826], [9.328, 4.607, 8.929], [7.124, 4.085, 18.317], [3.38, 8.829, 8.542], [7.637, 2.713, 6.034], [5.492, 8.875, 10.05], [6.153, 2.244, 13.283], [1.472, 2.885, 6.095], [4.082, 6.51, 11.608], [7.448, 9.563, 11.648], [6.271, 8.508, 11.405], [0.607, 7.782, 6.228], [3.816, 7.819, 12.572], [0.201, 0.11, 6.349], [8.895, 10.112, 11.073], [5.758, 4.466, 11.868], [0.244, 3.11, 12.438], [9.801, 5.239, 13.754], [2.792, 8.906, 11.878], [1.792, 2.91, 7.686], [9.182, 0.542, 6.038], [5.456, 5.808, 11.042], [7.862, 2.088, 9.6], [9.522, 5.233, 7.447], [6.584, 2.238, 10.629], [2.147, 3.065, 10.467], [10.381, 8.952, 8.783], [7.81, 1.194, 6.534], [5.103, 0.162, 6.57], [3.623, 8.076, 7.117], [10.404, 3.439, 9.225], [8.855, 1.168, 10.564], [5.194, 0.178, 8.178], [0.514, 9.245, 5.514], [6.644, 5.122, 7.121], [0.252, 3.848, 5.622], [9.777, 5.136, 5.86], [3.039, 0.026, 11.781], [2.787, 3.069, 13.113], [8.309, 4.967, 5.138], [0.172, 1.908, 21.833], [5.481, 8.474, 24.051], [5.482, 5.755, 23.867], [1.984, 7.01, 25.448], [1.983, 5.756, 23.867], [3.694, 1.904, 21.942], [8.966, 5.976, 21.735], [5.479, 1.754, 25.44], [7.179, 7.142, 22.104], [3.729, 0.461, 25.805], [3.726, 9.859, 22.182], [7.23, 9.592, 24.337], [0.231, 4.347, 24.354], [1.978, 3.229, 24.058], [3.836, 8.606, 20.451], [7.227, 2.901, 25.874], [8.978, 1.754, 25.443], [8.98, 3.232, 24.061], [7.298, 9.848, 22.237], [3.68, 3.377, 20.418], [7.278, 1.894, 21.879], [7.23, 8.156, 25.87], [1.974, 0.506, 23.853], [8.985, 5.76, 23.873], [8.977, 0.507, 23.854], [1.983, 8.476, 24.05], [8.315, 1.829, 17.005], [0.228, 2.901, 25.876], [5.479, 0.503, 23.853], [2.297, 10.036, 20.142], [3.73, 4.344, 24.347], [1.989, 0.799, 21.719], [0.215, 4.594, 22.21], [5.471, 6.013, 21.804], [3.732, 8.158, 25.869], [0.251, 3.421, 20.434], [7.201, 3.388, 20.403], [9.086, 0.575, 18.369], [10.053, 10.366, 15.534], [3.753, 4.611, 22.156], [5.481, 7.008, 25.449], [7.19, 4.584, 22.142], [6.92, 6.924, 17.117], [0.4, 10.433, 18.278], [7.227, 0.46, 25.81], [3.734, 5.713, 25.822], [5.554, 9.868, 20.322], [5.284, 8.536, 12.695], [0.175, 3.477, 18.163], [3.732, 9.592, 24.333], [5.45, 2.215, 20.166], [8.612, 10.002, 20.058], [7.232, 5.713, 25.827], [2.182, 7.383, 20.157], [8.982, 8.479, 24.059], [0.213, 9.887, 22.063], [8.95, 0.749, 21.724], [5.481, 3.228, 24.055], [0.239, 5.714, 25.83], [1.977, 1.754, 25.441], [5.467, 4.723, 20.218], [5.46, 0.811, 21.718], [7.173, 8.542, 20.643], [3.824, 7.17, 21.985], [0.232, 9.594, 24.335], [0.226, 0.459, 25.81], [8.984, 7.011, 25.455], [2.019, 6.035, 21.74], [7.23, 4.346, 24.352], [1.987, 2.141, 20.066], [3.728, 2.902, 25.87], [0.236, 8.157, 25.869], [1.912, 4.643, 20.306], [0.222, 7.073, 21.884], [2.482, 9.812, 15.986], [8.098, 8.425, 14.732], [4.402, 1.876, 14.353], [8.935, 2.024, 19.877], [4.419, 8.862, 16.103], [8.719, 7.798, 16.631], [1.676, 5.77, 14.012], [2.035, 3.55, 17.029], [9.398, 7.313, 12.824], [0.415, 7.621, 14.31], [7.986, 9.73, 17.227], [8.75, 7.336, 20.132], [3.256, 7.412, 14.02], [3.619, 3.845, 18.348], [3.932, 0.351, 13.077], [1.045, 9.752, 14.282], [8.184, 3.607, 12.335], [9.002, 4.547, 20.303], [9.248, 2.878, 14.714], [7.971, 0.182, 15.166], [5.56, 7.313, 20.021], [3.797, 9.066, 18.235], [5.34, 0.179, 15.626], [8.867, 3.8, 16.817], [2.486, 0.29, 18.093], [0.271, 8.514, 20.279], [1.763, 5.386, 16.144], [5.607, 5.592, 18.17]]}, "structure_after_r2SCAN": {"cell_angstrom": [10.5, 10.5, 31.0], "elements": "Si O O Si O O O O O O O O O O Si O O O O Si O Si O Si O O O Si O O Si O Si Si O O O O O Si O O Si Si Si Si Si O O O O O O Si Si O O O Si Si Si Si O O O O O O Si Si O O O O O Hf O O Hf Hf O O O Hf Hf O Hf O Hf O O Hf O O O O O O O O O O Hf Hf O Hf O Hf Hf Hf O O Hf O O O O O O O O Hf O O O O O O Hf O O Hf O Hf Hf O Hf O Hf Hf Hf O O O O O O O Bi O Bi Bi Bi Bi Bi O O O O O O Bi O O O Bi O O O Bi Bi Bi O Bi", "tags": "011000001100101101111111010100100110011011101011111001101100001100000110122221121212221222111222221221211121111121112211121121211222111122212122111111111111111111111111111111", "positions_angstrom": [[5.218, 5.362, 7.889], [0.978, 6.422, 11.679], [8.048, 3.715, 9.224], [4.324, 3.213, 6.0], [1.137, 1.319, 5.816], [6.629, 0.207, 6.019], [0.399, 10.289, 7.97], [4.559, 6.758, 7.33], [1.679, 5.378, 9.187], [1.696, 1.004, 11.852], [2.836, 3.386, 5.358], [2.194, 7.564, 6.546], [0.883, 8.02, 9.68], [7.838, 1.337, 8.136], [1.533, 3.716, 9.096], [9.685, 5.895, 9.89], [4.456, 1.588, 6.129], [9.092, 9.276, 9.676], [6.662, 6.94, 11.236], [9.504, 3.662, 13.108], [5.367, 5.427, 9.467], [4.408, 9.825, 9.276], [3.645, 0.329, 10.258], [6.649, 3.146, 11.952], [0.028, 6.51, 5.398], [9.836, 9.696, 12.225], [10.154, 7.907, 7.551], [0.76, 6.433, 10.097], [5.563, 3.87, 5.124], [4.366, 4.037, 7.423], [1.79, 2.662, 11.914], [4.326, 9.26, 6.178], [7.028, 4.199, 5.826], [9.362, 4.611, 8.932], [7.012, 3.653, 17.772], [3.38, 8.829, 8.542], [7.637, 2.713, 6.034], [5.463, 8.891, 10.047], [6.224, 2.296, 13.256], [1.472, 2.885, 6.095], [4.057, 6.545, 11.467], [7.404, 9.589, 11.622], [6.238, 8.522, 11.396], [0.607, 7.782, 6.228], [3.755, 7.811, 12.463], [0.201, 0.11, 6.349], [8.851, 10.141, 11.043], [5.742, 4.503, 11.872], [0.311, 3.27, 12.209], [9.69, 5.21, 13.66], [2.742, 8.955, 11.863], [1.792, 2.91, 7.686], [9.182, 0.542, 6.038], [5.456, 5.827, 11.012], [7.83, 2.114, 9.576], [9.522, 5.233, 7.447], [6.518, 2.278, 10.559], [2.267, 3.108, 10.402], [10.381, 8.952, 8.783], [7.81, 1.194, 6.534], [5.103, 0.162, 6.57], [3.623, 8.076, 7.117], [10.449, 3.459, 9.247], [8.8, 1.196, 10.558], [5.194, 0.178, 8.178], [0.514, 9.245, 5.514], [6.644, 5.122, 7.121], [0.252, 3.848, 5.622], [9.777, 5.136, 5.86], [3.023, 0.072, 11.718], [2.801, 3.103, 13.083], [8.309, 4.967, 5.138], [0.154, 1.466, 21.243], [5.491, 8.021, 23.435], [5.492, 5.302, 23.251], [1.994, 6.556, 24.832], [1.993, 5.303, 23.251], [3.696, 1.459, 21.36], [8.968, 5.541, 21.11], [5.489, 1.301, 24.824], [7.191, 6.714, 21.474], [3.739, 0.008, 25.189], [3.764, 9.412, 21.595], [7.24, 9.139, 23.721], [0.241, 3.894, 23.738], [1.988, 2.776, 23.442], [3.856, 8.173, 19.868], [7.237, 2.448, 25.258], [8.988, 1.301, 24.827], [8.99, 2.779, 23.446], [7.335, 9.391, 21.612], [3.686, 2.94, 19.857], [7.284, 1.44, 21.267], [7.24, 7.703, 25.254], [1.984, 0.052, 23.237], [8.994, 5.307, 23.257], [8.987, 0.054, 23.238], [1.992, 8.023, 23.434], [8.183, 1.512, 16.5], [0.238, 2.448, 25.26], [5.489, 0.05, 23.237], [2.322, 9.597, 19.613], [3.74, 3.891, 23.731], [1.97, 0.367, 21.156], [0.211, 4.165, 21.593], [5.49, 5.582, 21.206], [3.742, 7.704, 25.253], [0.237, 2.978, 19.847], [7.186, 2.933, 19.805], [9.127, 0.169, 17.705], [9.864, 10.127, 15.503], [3.744, 4.173, 21.563], [5.491, 6.555, 24.833], [7.189, 4.142, 21.526], [6.96, 6.36, 16.494], [0.493, 10.202, 17.862], [7.237, 0.006, 25.194], [3.744, 5.259, 25.206], [5.574, 9.428, 19.725], [5.223, 8.524, 12.665], [0.151, 3.052, 17.642], [3.741, 9.139, 23.717], [5.433, 1.768, 19.578], [8.644, 9.562, 19.405], [7.242, 5.26, 25.211], [2.216, 6.944, 19.554], [8.992, 8.025, 23.443], [0.222, 9.433, 21.443], [8.954, 0.291, 21.091], [5.491, 2.775, 23.439], [0.249, 5.26, 25.214], [1.987, 1.301, 24.825], [5.425, 4.286, 19.637], [5.462, 0.365, 21.123], [7.201, 8.116, 20.005], [3.85, 6.729, 21.385], [0.242, 9.141, 23.719], [0.236, 0.006, 25.194], [8.994, 6.558, 24.839], [2.029, 5.594, 21.128], [7.24, 3.893, 23.736], [1.985, 1.712, 19.51], [3.738, 2.449, 25.254], [0.245, 7.704, 25.253], [1.91, 4.21, 19.693], [0.225, 6.64, 21.24], [2.646, 9.755, 15.534], [8.072, 8.07, 14.291], [4.458, 1.834, 14.288], [8.928, 1.589, 19.255], [4.517, 8.704, 15.702], [8.663, 7.46, 16.209], [1.643, 5.731, 13.863], [1.97, 3.291, 16.499], [9.328, 7.228, 12.666], [0.388, 7.584, 14.14], [7.746, 9.336, 16.774], [8.749, 6.882, 19.482], [3.243, 7.307, 13.896], [3.62, 3.376, 17.768], [4.042, 0.417, 12.897], [0.877, 9.729, 14.136], [8.193, 3.627, 12.14], [8.987, 4.112, 19.682], [9.371, 2.686, 14.376], [7.767, 0.011, 14.812], [5.583, 6.861, 19.372], [3.801, 8.708, 17.726], [5.48, 0.106, 15.338], [8.814, 3.515, 16.42], [2.56, 0.059, 17.688], [0.306, 8.065, 19.625], [1.71, 5.258, 16.001], [5.528, 5.184, 17.611]]}, "run_times": ["melt and quench of 2 cells with the learned potential PET-MAD, 64 runs (174 atoms): 2,103 to 5,799 s each on 4 vCPUs (AMD EPYC, Intel Xeon).", "r²SCAN relaxation, 127 runs (174 atoms): 125 to 728 s each on 16 vCPUs (AMD EPYC, Intel Xeon).", "HSE06 single point, 4 runs (174 atoms): 515 to 901 s each on 16 vCPUs (AMD EPYC)."]}